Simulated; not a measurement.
{"formula": "Ca4Rh", "space_group": "Cmce", "property": "orbital make-up of the electronic states", "method": {"name": "r²SCAN+rVV10, with Löwdin's projections of the states", "program": "our DFT code", "known_error": "In our tests on 61 crystals, our DFT code and VASP agreed within 0.05 eV on a centre and 1 point on a share nine times in ten, but another choice of orbitals often changes a share by 10 to 60% of itself, and typically moves a centre by 0.1 eV, or by 0.3 for an early metal's d and 0.7 for a metal's p."}, "notes": ["Our DFT code projects the states on free atoms' orbitals, made orthogonal by Löwdin's method, and our own script averages over energy, so counts and shares are approximate.", "A shell's centre is the mean energy of the middle 80% of its filled states, over all its element's atoms, and its marks are the means around their 10% and 90% points. Its count includes its share of the bonds, so a formally empty shell has one too.", "Energies are from the Fermi level, and states are counted down to −12 eV. A shell may have gaps between its marks, so its centre is a mean and needn't be a level. Weight in a distant band can pull a mark far out, and the centre too.", "Densities of states are of both spins, and are converged to about 5%, except beside narrow peaks and in dips. Those at the Fermi level are averaged over about 0.1 eV, so beside a steep edge they take in its tail.", "The rest of the states lies in shells that aren't named, such as most elements' outer s, or in no orbital, as between the atoms. Most metals' empty p shells aren't projected on, so their neighbours' counts and shares take in part of that weight.", "The empty d shell of Ca is projected on for the shares, and not for the counts.", "The d shell of Ca is wide enough to take in part of the neighbours' states, so its weight at the Fermi level can be too high."], "values": {"filled_shells": {"Rh 4d": {"electrons_per_atom": 9.2, "centre_eV": -1.94, "lower_mark_eV": -2.2, "upper_mark_eV": -1.6}}, "states_at_the_fermi_level_per_eV_per_atom": 0.61, "mean_states_per_eV_per_atom_in_ranges_from_the_fermi_level": {"−1.5 to 0 eV": 0.58, "−0.3 to 0 eV": 0.73, "0 to 0.3 eV": 0.56, "0 to 1.5 eV": 0.85}, "shares_at_the_fermi_level_percent": {"Ca 3d": 60, "Rh 4d": 3, "the rest": 37}, "states_at_the_fermi_level_per_eV_per_atom_of_its_element": {"Ca 3d": 0.46, "Rh 4d": 0.099}}, "structure": {"cell": {"a": 7.911, "b": 13.605, "c": 6.525}, "sites": [["Ca", "8e", 0.25, 0.0803, 0.25], ["Ca", "8f", 0, 0.1639, 0.7625], ["Rh", "4a", 0, 0, 0]], "relaxed_in": "r²SCAN+rVV10", "starting_structure": "a calculated one from the Alexandria database"}, "ground_state": {"method": "r²SCAN+rVV10", "program": "our DFT code", "energy_above_hull_meV_per_atom": 37, "magnetic_order": "none"}, "notes_on_the_results": {"notes": ["Within 1.5 eV of the Fermi level the density of states, per eV and atom and averaged over about 0.1 eV, is highest (1.19) at +1.30 eV. Within 1.5 eV of the Fermi level it is lowest (0.51) at −1.00 eV."]}, "run_times": {"this_property": ["Our DFT code, r²SCAN+rVV10 single point with density of states, 2 runs (10 atoms, 150 k-points, 10×10×10 k-mesh for the density of states): 32 to 39 s each on 16 vCPUs (AMD EPYC).", "Of these, the runs added for the analysis of the shells (methods run: r²SCAN+rVV10) used 8.5 vCPU-minutes.", "Of these, the runs added for the analysis of the Fermi level (methods run: r²SCAN+rVV10) used 10 vCPU-minutes.", "A calculation may also rest on runs that weren't added for it."]}}